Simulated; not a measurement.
{"step": "AlHF* → AlF* + H*", "face": "NiAl(100)", "about": "Part of a network of reactions for the thermal atomic layer deposition of NiAl on itself. The slab was cut from the crystal at rev-vdW-DF2's lattice (a = 2.881 Å), and is 8.6 Å thick, with its lowest 57% of atoms held and Al outermost. In rev-vdW-DF2 its surface energy is 26% above that of the lowest face that was tried, (110), at chemical potentials midway between those of the film's equilibria with its two neighbouring solids. In rev-vdW-DF2's tests of this slab with Cl, CO and an adatom, a finer k-mesh than the energies' moved an energy of adsorption by up to 0.02 eV (1.4%), a wider cell (where the site was the same) by 0.007 eV (0.4%), and more held layers by 0.03 eV (1.9%), where the percentages are of those energies' mean size.", "method": "Plane-wave PAW DFT in our DFT code. rev-vdW-DF2 made the structures and vibrations, from starts that learned potentials proposed, and r²SCAN+rVV10, optB88-vdW and RPBE are single points on those structures. optB88-vdW is close kin to rev-vdW-DF2, so their agreement shows little, and RPBE has no dispersion, so it binds large fragments too weakly. A star marks what is adsorbed. Each fragment is alone in its cell on a clean face, where a film that grows is crowded and rough. Energies are electronic, with no zero-point energy unless they say so. The slab is Al48Ni36, with its lowest 48 atoms held, in a cell of 1.00 nm² by 25 Å, with a dipole correction. Its k-mesh is 2×2 shifted for structures and 3×3 shifted for energies, which are extrapolated from a Gaussian smearing of 0.2 eV. Each energy had a search for lower electronic states. rev-vdW-DF2's also tested for a magnet, and the other methods have spin only where it found one. Wavenumbers are with the slab held still, so by the reduced mass the stretch of a bond to one of its atoms is too low, by up to about half where that atom is much the lighter. Reactants and products are each at their lowest found, and apart, from runs that aren't among those timed here. Atoms count as bonded within 1.22 times the sum of their covalent radii plus 0.1 Å, and hollows of different stacking aren't told apart.", "search": "The learned potential PET-MAD began 18 scans and 40 guesses with the bonds half made, and refined the lowest, which it also tried at 24 other places. Another learned potential climbed from 32 copies of the lowest tops. DFT tried 3 of the lowest paths, and a lower one may exist. Moves between sites and conformers are taken to be faster than the step. One calculator jumped between all these structures, which is the likely cause of any warning on its trajectory's energy.", "known_errors": ["Against 15 barriers of small molecules on Ru, Rh, Ir and NiAl, derived from measurements (three are those of functionals that match molecular beams, one of them RPBE), the mean absolute error was 0.41 eV (46% of the mean size) in rev-vdW-DF2, 0.50 (55%) in r²SCAN+rVV10, 0.35 (39%) in optB88-vdW and 0.16 (18%) in RPBE. On average rev-vdW-DF2 put the 7 from the gas 0.56 eV (77%) too low, the 5 splittings on the surface 0.29 eV (31%) too low and the 3 recombinations 0.28 eV (22%) too high. In rev-vdW-DF2, 29 differences between them of over 0.2 eV (0.87 on average) were 58% off, and 86% had the right sign. So rev-vdW-DF2 missed our pass mark (0.2 eV and 25%, with differences under 50% off and 85% right in sign). RPBE met it. Trends between faces are barely tested. No measured case had a halogen, a precursor or a large ligand, or was on Mo or a silicide.", "In all 26 whole reactions that were checked against tabulated enthalpies (of metal halides, carbonyls and RuO₄), all four methods put the way from the gaseous precursor to the film too far uphill, by a mean 1.6 to 1.9 eV a molecule (47% to 57% of the mean size). Their spread doesn't show this error, and how it's shared among the steps is unknown.", "A random 162 steps were searched again on PET-MAD alone, about three times as hard and from another seed. In rev-vdW-DF2 its top was over 0.1 eV lower (about 14% of a typical barrier) in 24, and that much higher in 11. Only 10 of the lower ones were converged saddles that lead to the products, and those were at most 0.5 eV lower.", "As a test of the program alone, VASP made r²SCAN+rVV10 single points on the same structures for 1099 steps of smaller fragments without spin. Its barriers differed from our DFT code's by a mean 0.004 eV (0.6% of their mean size), and by at most 0.03."], "outcome": "The top is a saddle that was converged on DFT's forces, with a negative curvature along its mode. DFT relaxations from its two sides gave the structures before and after it. Those could stop at 0.05 eV/Å, so either may be a shelf and no true minimum.", "top_above_the_reactants_eV": {"rev-vdW-DF2": 0.38, "r²SCAN+rVV10": 0.47, "optB88-vdW": 0.38, "RPBE": 0.35, "range": "0.12 eV, 30% of their mean size (0.09 eV without RPBE)"}, "reaction_energy_eV": {"rev-vdW-DF2": -0.28, "r²SCAN+rVV10": -0.23, "optB88-vdW": -0.32, "RPBE": -0.34, "range": "0.11 eV, 38% of their mean size (0.09 eV without RPBE)", "signs": "agree"}, "rates": {"about": "By transition-state theory, at kT/h over the highest in free energy of the top and the two sides, with no tunnelling, diffusion or count of equivalent paths. Where two fragments meet, a constant is per site, and is to be multiplied by both coverages. The adsorbate's atoms vibrate harmonically on a rigid slab, with imaginary modes and those under 50 cm⁻¹ raised to that, which understates the entropy of what is loosely bound.", "°C": [200, 300, 400], "forward": {"rev-vdW-DF2_zero_point_change_to_the_top_eV": -0.06, "rev-vdW-DF2_prefactor_over_the_top_at_300_°C_per_s": "9.1e+12", "log10_rate_constant_per_s": {"rev-vdW-DF2": [9.5, 10.2, 10.6], "r²SCAN+rVV10": [8.5, 9.3, 9.9], "optB88-vdW": [9.5, 10.2, 10.6], "RPBE": [9.8, 10.4, 10.8], "range": [1.3, 1.1, 0.9], "range_without_RPBE": [1.0, 0.9, 0.7]}}, "backward": {"rev-vdW-DF2_zero_point_change_to_the_top_eV": -0.04, "rev-vdW-DF2_prefactor_over_the_top_at_300_°C_per_s": "9.6e+12", "log10_rate_constant_per_s": {"rev-vdW-DF2": [6.4, 7.6, 8.4], "r²SCAN+rVV10": [5.9, 7.1, 8.0], "optB88-vdW": [6.0, 7.2, 8.1], "RPBE": [6.0, 7.2, 8.1], "range": [0.5, 0.5, 0.4], "range_without_RPBE": [0.5, 0.5, 0.4]}}}, "in_rev-vdW-DF2": {"apart": {"AlHF*": "Al to 4 Al; H to 1 Al", "AlF*": "Al to 4 Al", "H*": "H to 1 Al"}, "along_the_path": {"before": {"eV_against_the_top_on_the_structures_mesh": -0.4, "parting_Al1–H3_Å": 1.79, "bonded": "Al to 4 Al; H to 1 Al"}, "top": {"eV_against_the_top_on_the_structures_mesh": 0.0, "parting_Al1–H3_Å": 2.76, "bonded": "Al to 4 Al; H to 1 Al"}, "after": {"eV_against_the_top_on_the_structures_mesh": -0.56, "parting_Al1–H3_Å": 4.5, "bonded": "Al to 4 Al; H to 1 Al"}}, "at_the_top": {"bonds_to_the_slab_Å": {"Al1–Al(s)": [2.67, 2.67, 2.7, 2.79], "H3–Al(s)": [1.67]}, "own_bonds_Å": {"Al1–F2": 1.67}, "bader_charge_e": -0.76, "bader_charges_e": {"Al1": 0.83, "F2": -0.89, "H3": -0.7}, "work_function_eV": {"clean": 4.22, "with_it": 5.06}, "largest_move_of_a_slab_atom_Å": 0.2, "wavenumbers_cm-1": "515i 77 82 168 170 189 484 788 1520", "structure_Å": "Al1 0.00 0.00 1.90; F2 -0.15 -0.02 3.57; H3 -2.53 -1.04 1.49; Al(s) -2.05 -0.36 0.05; Al(s) -0.48 1.96 0.11; Al(s) 1.88 0.44 0.05; Al(s) 0.32 -1.91 0.07"}}, "run_times": ["a search for a fragment's poses with the learned potential PET-MAD (87 atoms): 165 s on 16 vCPUs (AMD EPYC).", "a search for a step's saddles with the learned potential PET-MAD (87 atoms): 1,110 s on 16 vCPUs (Intel Xeon).", "rev-vdW-DF2 search for a saddle and its ends in our DFT code, with the learned potential PET-MAD choosing the steps (87 atoms): 1,731 s on 16 vCPUs (Intel Xeon).", "rev-vdW-DF2 relaxation of a slab in our DFT code (84 atoms): 53 s on 16 vCPUs (Intel Xeon).", "rev-vdW-DF2 single point on a slab in our DFT code, with a search for lower electronic states, 3 runs (84 to 87 atoms): 25 to 516 s each on 16 vCPUs (AMD EPYC, Intel Xeon).", "r²SCAN+rVV10 single point on a slab in our DFT code, with a search for lower electronic states, 2 runs (84 to 87 atoms): 115 to 214 s each on 16 vCPUs (AMD EPYC, Intel Xeon).", "optB88-vdW single point on a slab in our DFT code, with a search for lower electronic states, 2 runs (84 to 87 atoms): 37 to 40 s each on 16 vCPUs (AMD EPYC).", "RPBE single point on a slab in our DFT code, with a search for lower electronic states, 2 runs (84 to 87 atoms): 31 to 58 s each on 16 vCPUs (AMD EPYC, Intel Xeon).", "searches for saddles and their ends with a learned potential, and not DFT (87 atoms): 14 s on one shared H100.", "rev-vdW-DF2 force constants of an adsorbate by finite differences in our DFT code (87 atoms): 199 s on 16 vCPUs (AMD EPYC)."]}